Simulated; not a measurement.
{"formula": "AgCuO2", "space_group": "P6_3/mmc", "property": "Bader charges", "method": {"name": "r²SCAN+U (U = 3 eV on Cu), with Bader's analysis of the density", "program": "our DFT code", "known_error": "In our tests on over 100 crystals, our DFT code's and VASP's mean charges of an element differed by 0.01 e in the median, and by about 0.3 e at most, in perchlorates, where our DFT code's match a calculation with all the electrons."}, "notes": ["A Bader charge is not an oxidation state: in a salt it's usually smaller, and in an alloy it also counts how the atoms share the space.", "Our own script averages the atoms' charges, and gives any maximum of the density on a bond between two like atoms of a non-metal or metalloid to those atoms.", "The remaining notes are on the crystal's structure and ground state.", "A real form can lie above another if it is made at high pressure or temperature. DFT can also misrank two forms, as r²SCAN puts rutile above anatase, and hcp Co above bcc.", "A non-collinear magnetic order, of which none was calculated, may be lower.", "In our tests on ten oxides and oxychlorides of divalent Cu, the gap in r²SCAN with a U missed measured ones by 0.4 eV on average, and was from 1.0 too narrow to 0.4 too wide.", "r²SCAN+U can choose the wrong magnetic order, or give one to a crystal that really has none.", "Where Cu is beyond divalent, the gap and the moments can be false: r²SCAN with a U gave both to LaCuO₃, whose films are paramagnetic metals (Wang et al., arXiv:2504.07369, 2025)."], "caution": "The crystal's structure or ground state is in some doubt; see the notes after the results.", "structure": {"cell": {"a": 2.965, "c": 12.305}, "sites": [["Ag", "2c", "1/3", "2/3", 0.25], ["Cu", "2a", 0, 0, 0], ["O", "4f", "1/3", "2/3", 0.0825]], "relaxed_in": "r²SCAN+U (U = 3 eV on Cu)", "starting_structure": "a calculated one from the Alexandria database"}, "values": {"mean_charges_e": {"Ag": 0.56, "Cu": 1.41, "O": -0.99}, "mean_basin_volumes_Å3": {"Ag": 17.4, "Cu": 7.7, "O": 10.9}}, "ground_state": {"method": "r²SCAN+U", "program": "our DFT code", "energy_above_hull_meV_per_atom": 25, "magnetic_order": "antiferromagnetic"}, "notes_on_the_results": {"notes": ["The remaining notes are on the crystal's structure and ground state.", "Another structure of this formula, one from the Materials Project in space group P2/m, lies 7 meV per atom below the crystal."]}, "run_times": {"this_property": ["Our DFT code, r²SCAN+U single point with Bader charges (8 atoms, 507 k-points, spin-polarised): 37 s on 4 vCPUs (Intel Xeon)."]}}